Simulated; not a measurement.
{"formula": "CaAu12In6", "space_group": "R-3", "property": "Mössbauer parameters", "of": {"nucleus": "197Au"}, "method": {"name": "r²SCAN", "program": "dft", "known_error": "Those of linear gold(I) were 11 to 38% too small, and those of square-planar gold(III) up to 1.9 mm/s off, most of all where the measured one is near zero."}, "notes": ["Spin–orbit coupling is left out, which can move the gradients at and beside Au and In. In our tests it moved some heavy elements' by next to nothing, and Bi's in Bi₂Se₃ by over half.", "The line was fitted to shifts from −1.47 to +2.45 mm/s, so one outside that range may be further off."], "structure": {"cell": {"a": 12.588, "c": 8.496}, "sites": [["Ca", "3a", 0, 0, 0], ["Au", "18f", 0.0074, 0.1438, 0.3651], ["Au", "18f", 0.0675, 0.4882, 0.7229], ["In", "18f", -0.0049, 0.7535, 0.2666]], "relaxed_in": "r²SCAN", "starting_structure": "a calculated one from the Alexandria database"}, "values": {"sites": {"Au1": {"isomer_shift_mm_per_s": null, "quadrupole_splitting_mm_per_s": 1.17, "Vzz_1e21_V_per_m2": 11.0, "asymmetry": 0.09, "Vzz_axis": "at 80° to its shortest bond (to In)"}, "Au2": {"isomer_shift_mm_per_s": null, "quadrupole_splitting_mm_per_s": 1.16, "Vzz_1e21_V_per_m2": 9.95, "asymmetry": 0.78, "Vzz_axis": "at 68° to its shortest bond (to In)"}}}, "ground_state": {"method": "r²SCAN", "program": "dft", "energy_above_hull_meV_per_atom": 58, "magnetic_order": "none"}, "notes_on_the_results": {"notes": ["The parameters are for atoms at rest. Velocities are for the γ ray of 77.3 keV. The splitting has the sign of eQVzz, for the ground level's tabulated quadrupole moment Q of +547 mb (Stone, IAEA, INDC(NDS)-0833, 2021). A site's number counts its element's sites in the structure's order.", "At Au1 the isomer shift comes out as +1.45 mm/s.", "At Au2 the isomer shift comes out as +2.95 mm/s.", "By Löwdin's projections in the DFT code, Au1's d orbitals hold 9.73 electrons, and dxy + dx²−y² − (dxz + dyz)/2 − dz² is −0.02, with z along the axis of Vzz; Au2's d orbitals hold 9.68 electrons, and dxy + dx²−y² − (dxz + dyz)/2 − dz² is −0.03, with z along the axis of Vzz. These counts move charge from anions to cations, so they compare only between sites with like neighbours, and to about 0.03 electron. A positive imbalance makes Vzz more positive, but uneven p orbitals, which aren't counted, often outweigh it.", "The isomer shift is against a source in Pt, from the density at the nucleus by a straight line that is fitted to the measured shifts of 12 sites. It misses those by nearly a fifth of their range, so the shift isn't given as a value."]}, "run_times": {"this_property": ["r²SCAN single point with electric field gradients (19 atoms, 8×8×8 k-mesh): 74 s on 16 vCPUs (Intel Xeon).", "r²SCAN single point with electric field gradients on a coarser k-mesh as a check (19 atoms, 224 k-points): 54 s on 4 vCPUs (Intel Xeon).", "r²SCAN single point (19 atoms, 224 k-points): 49 s on 16 vCPUs (Intel Xeon).", "Together these used 36 vCPU-minutes."]}}